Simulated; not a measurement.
{"formula": "Ti2Pt2SnSi", "space_group": "Pm", "property": "electric field gradients and quadrupole couplings", "method": {"name": "r²SCAN", "program": "dft", "known_error": "In our tests on 74 crystals, 83 quadrupole couplings of various elements lay typically 10% from the measured ones, and within 25% four times in five, though small ones can be far off."}, "notes": ["The gradients are for atoms at rest. Vzz is the tensor's principal value of largest size. A coupling is the size of eQVzz/h, for the isotope's tabulated quadrupole moment Q (Stone, IAEA, INDC(NDS)-0833, 2021). A site's number counts its element's sites in the structure's order.", "Spin–orbit coupling is left out, which can move the gradients at and beside Pt and Sn. In our tests it moved some heavy elements' by next to nothing, and Bi's in Bi₂Se₃ by over half.", "The remaining notes are on the crystal's structure and ground state.", "In an intermetallic compound, boride, carbide or silicide of a transition metal, the gap in r²SCAN can be too wide as well as too narrow.", "With spin–orbit coupling a gap in r²SCAN is usually too narrow, so it needn't be nearer the real one than the gap without."], "caution": "Some of these results are doubtful; see the notes after them.", "structure": {"cell": {"a": 10.441, "b": 4.257, "c": 10.469, "beta": 109.44}, "sites": [["Ti", "1a", 0, 0, 0], ["Ti", "1a", 0.2426, 0, 0.7536], ["Ti", "1a", 0.4903, 0, 0.4848], ["Ti", "1a", 0.751, 0, 0.2467], ["Ti", "1b", 0.1201, 0.5, 0.3632], ["Ti", "1b", 0.3687, 0.5, 0.1199], ["Ti", "1b", 0.627, 0.5, 0.8765], ["Ti", "1b", 0.8658, 0.5, 0.6202], ["Pt", "1a", 0.239, 0, 0.9987], ["Pt", "1a", 0.4962, 0, 0.7466], ["Pt", "1a", 0.7326, 0, 0.4838], ["Pt", "1a", 0.9999, 0, 0.2391], ["Pt", "1b", 0.1178, 0.5, 0.6361], ["Pt", "1b", 0.3673, 0.5, 0.357], ["Pt", "1b", 0.635, 0.5, 0.1321], ["Pt", "1b", 0.882, 0.5, 0.8826], ["Sn", "1a", 0.4977, 0, -0.0001], ["Sn", "1a", 0.7478, 0, 0.7452], ["Sn", "1a", 0.9951, 0, 0.4955], ["Sn", "1b", 0.3669, 0.5, 0.6165], ["Si", "1a", 0.2455, 0, 0.243], ["Si", "1b", 0.1203, 0.5, 0.8757], ["Si", "1b", 0.619, 0.5, 0.3671], ["Si", "1b", 0.875, 0.5, 0.1223]], "relaxed_in": "r²SCAN", "starting_structure": "a calculated one from the Open Quantum Materials Database"}, "values": {"sites": {"Ti1": {"Vzz_1e21_V_per_m2": 0.35, "asymmetry": 0.35, "Vzz_axis": "at 47° to its shortest bond (to Pt)", "isotope": "49Ti", "quadrupole_coupling_size_MHz": 2.07, "highest_NQR_line_MHz": 0.438}, "Ti2": {"Vzz_1e21_V_per_m2": -0.4, "asymmetry": 0.67, "Vzz_axis": "along b", "isotope": "49Ti", "quadrupole_coupling_size_MHz": 2.38, "highest_NQR_line_MHz": 0.486}, "Ti3": {"Vzz_1e21_V_per_m2": 0.4, "asymmetry": 0.92, "Vzz_axis": "at 86° to its shortest bond (to Pt)", "isotope": "49Ti", "quadrupole_coupling_size_MHz": 2.4, "highest_NQR_line_MHz": 0.467}, "Ti4": {"Vzz_1e21_V_per_m2": -0.5, "asymmetry": 0.83, "Vzz_axis": "along b", "isotope": "49Ti", "quadrupole_coupling_size_MHz": 2.98, "highest_NQR_line_MHz": 0.591}, "Ti5": {"Vzz_1e21_V_per_m2": 1.46, "asymmetry": 0.01, "Vzz_axis": "towards a neighbouring Pt", "isotope": "49Ti", "quadrupole_coupling_size_MHz": 8.74, "highest_NQR_line_MHz": 1.87}, "Ti6": {"Vzz_1e21_V_per_m2": 0.6, "asymmetry": 0.66, "Vzz_axis": "along a (towards a neighbouring Pt)", "isotope": "49Ti", "quadrupole_coupling_size_MHz": 3.61, "highest_NQR_line_MHz": 0.737}, "Ti7": {"Vzz_1e21_V_per_m2": 0.141, "asymmetry": 0.11, "Vzz_axis": "towards a neighbouring Pt", "isotope": "49Ti", "quadrupole_coupling_size_MHz": 0.844, "highest_NQR_line_MHz": 0.181}, "Ti8": {"Vzz_1e21_V_per_m2": -0.46, "asymmetry": 0.2, "Vzz_axis": "towards a neighbouring Pt", "isotope": "49Ti", "quadrupole_coupling_size_MHz": 2.73, "highest_NQR_line_MHz": 0.583}, "Pt1": {"Vzz_1e21_V_per_m2": null}, "Pt2": {"Vzz_1e21_V_per_m2": null}, "Pt3": {"Vzz_1e21_V_per_m2": null}, "Pt4": {"Vzz_1e21_V_per_m2": null}, "Pt5": {"Vzz_1e21_V_per_m2": null}, "Pt6": {"Vzz_1e21_V_per_m2": null}, "Pt7": {"Vzz_1e21_V_per_m2": null}, "Pt8": {"Vzz_1e21_V_per_m2": null}, "Sn1": {"Vzz_1e21_V_per_m2": -0.65, "asymmetry": 0.82}, "Sn2": {"Vzz_1e21_V_per_m2": 2.73, "asymmetry": 0.88}, "Sn3": {"Vzz_1e21_V_per_m2": 2.31, "asymmetry": 0.01}, "Sn4": {"Vzz_1e21_V_per_m2": 2.34, "asymmetry": 0.73}, "Si1": {"Vzz_1e21_V_per_m2": -0.35, "asymmetry": 0.72}, "Si2": {"Vzz_1e21_V_per_m2": -0.79, "asymmetry": 0.29}, "Si3": {"Vzz_1e21_V_per_m2": 0.63, "asymmetry": 0.73}, "Si4": {"Vzz_1e21_V_per_m2": 0.51, "asymmetry": 0.31}}}, "ground_state": {"method": "r²SCAN", "program": "dft", "energy_above_hull_meV_per_atom": 27, "magnetic_order": "none"}, "notes_on_the_results": {"notes": ["In 10²¹ V/m², Vzz comes out as +7.16 (asymmetry 0.19) at Pt1, +2.34 (asymmetry 0.02) at Pt2, −8.39 (asymmetry 0.79) at Pt3, +6.93 (asymmetry 0.08) at Pt4, −4.36 (asymmetry 0.35) at Pt5, +6.48 (asymmetry 0.14) at Pt6, −7.64 (asymmetry 0.86) at Pt7 and −8.98 (asymmetry 0.91) at Pt8. That isn't given as a value, since it's what is left of large parts that cancel, on which our codes have disagreed.", "Where the asymmetry is near 1, Vzz's sign and axis say little.", "The remaining notes are on the crystal's structure and ground state.", "The ground state's band edges weren't searched for again with spin–orbit coupling, so its gap with that may be too wide."]}, "run_times": {"this_property": ["r²SCAN single point with electric field gradients (24 atoms, 84 k-points): 27 s on 16 vCPUs (AMD EPYC)."]}}